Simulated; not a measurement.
{"formula": "ZnMoPoO6", "space_group": "P2_12_12", "property": "relaxed structure and formation energy", "method": {"name": "r²SCAN+rVV10", "program": "our DFT code", "known_error": "On layered crystals in our tests, it missed measured formation enthalpies by 0.08 eV per atom and volumes by 1.9% on average."}, "notes": ["A learned potential took the relaxation's first steps, and DFT finished it. No distortion of lower symmetry was looked for, except any that an order of spins or orbitals brings, so the crystal may be unstable against one.", "The values with spin–orbit coupling rest on a further run, with no atom moved. All the others leave it out. In our tests on six compounds, our DFT code and VASP differed by 0.01 eV per atom on average in the coupling's effect on the formation energy.", "The hull is built from a list of measured and predicted phases of these elements, in the same method. Most of those were relaxed by a learned potential and then loosely by DFT, which in a few left the potential's cell as it was.", "In our tests the cohesive energies of 22 transition metals missed by 0.4 eV per atom on average, and a compound carries its elements' errors in proportion.", "Without spin–orbit coupling, which lowers free atoms of Tl, Pb, Bi and Po, the cohesive energy is too high.", "The density takes Po's mass number as 209.", "A label such as O1 counts that element's sites, in the structure's order.", "Our list of phases has no other structure of this formula, so none was compared.", "Nearly all the compounds of Po from which the hull is built are copies of like elements' compounds, so a missing competing phase is likelier than usual.", "Polonium has no stable isotope, so this crystal is radioactive.", "In a wide-gap oxide of Ti, V, Nb, Ta, Mo or W, the gap in r²SCAN+rVV10 is typically 0 to 15% below the measured edge of absorption, by our tests.", "With spin–orbit coupling a gap in r²SCAN+rVV10 is usually too narrow, so it needn't be nearer the real one than the gap without."], "structure": {"cell": {"a": 5.074, "b": 5.326, "c": 8.655}, "sites": [["Zn", "2a", 0, 0, 0.0205], ["Mo", "2b", 0, 0.5, 0.6909], ["Po", "2b", 0, 0.5, 0.2635], ["O", "4c", 0.1491, 0.2874, 0.5678], ["O", "4c", 0.2344, 0.6825, 0.1109], ["O", "4c", 0.2378, 0.1696, 0.2081]], "relaxed_in": "r²SCAN+rVV10", "before_relaxation": {"source": "a guess, made by putting other elements into another crystal's structure, with its cell estimated from like compounds, by learned potentials and a fit to DFT's volumes", "space_group": "P2_12_12", "cell": {"a": 5.069, "b": 5.376, "c": 8.767}, "sites": [["Zn", "2a", 0, 0, 0.0211], ["Mo", "2b", 0, 0.5, 0.6928], ["Po", "2b", 0, 0.5, 0.2628], ["O", "4c", 0.1491, 0.2896, 0.5714], ["O", "4c", 0.2333, 0.6805, 0.1087], ["O", "4c", 0.2364, 0.1672, 0.2067]]}}, "values": {"formation_energy_eV_per_atom": -1.707, "energy_above_hull_meV_per_atom": 32, "cohesive_energy_eV_per_atom": 4.73, "band_gap_eV": 3.05, "gap_is_direct": false, "least_direct_gap_eV": 3.09, "density_g_per_cm3": 6.62, "volume_Å3_per_atom": 12.99, "magnetic_order": "none", "formation_energy_with_spin_orbit_eV_per_atom": -1.641, "band_gap_with_spin_orbit_eV": 2.93, "least_direct_gap_with_spin_orbit_eV": 2.98, "dimensions_of_bonding": 2, "is_polar": false, "nearest_neighbours_Å": {"Mo–O": 1.73, "Zn–O": 2.01, "Po–O": 2.03}, "neighbours": {"Zn": "6 O (2 at 2.01, 2 at 2.21 and 2 at 2.22 Å) [ZnO₆ octahedron, uneven bonds, angles 74 to 111°]", "Mo": "4 O (2 at 1.73 and 2 at 1.83 Å) [MoO₄ tetrahedron, angles 104 to 123°]", "Po": "6 O (2 at 2.03, 2 at 2.19 and 2 at 2.76 Å) [2 more O at 2.96 Å]", "O1": "1 Mo at 1.73 Å and 1 Po at 2.76 Å (Mo–O–Po 109°)", "O2": "2 Zn at 2.01 and 2.21 Å and 1 Po at 2.03 Å", "O3": "1 Mo at 1.83 Å, 1 Po at 2.19 Å and 1 Zn at 2.22 Å"}, "shortest_distances_of_other_pairs_Å": {"Zn–Po": 3.39, "Zn–Mo": 3.56, "Zn–Zn": 3.7, "Mo–Po": 3.7}, "lowest_mixture_of_other_formulas": [{"formula": "ZnMoO4", "space_group": "P2/c", "share_of_atoms": 0.667, "formation_energy_eV_per_atom": -2.029, "structure_is_from": "the Materials Project"}, {"formula": "PoO2", "space_group": "Pbca", "share_of_atoms": 0.333, "formation_energy_eV_per_atom": -1.159, "structure_is_by_analogy": true}], "energy_above_that_mixture_meV_per_atom": 32}, "notes_on_the_results": {"notes": ["Through its 6 O, Zn shares edges with 2 Po, and corners with 4 Zn (Zn–O–Zn 122°), 2 Mo and 2 Po. Through its 4 O, Mo shares corners with 2 Zn and 4 Po. Through its 6 O, Po shares edges with 2 Zn, and corners with 2 Zn and 4 Mo.", "The strongest bonds, judged by their lengths, form layers, and the shortest contact between those is O–O at 2.82 Å.", "The formation energy is relative to hcp Zn, bcc Mo, simple cubic Po and O₂ molecules.", "The ZnMoO₄ in the mixture lies 37 meV per atom below a measured form, which is in space group P-1 (COD 1528282).", "The PoO₂ in the mixture lies 55 meV per atom below a measured form, which is in space group Fm-3m (COD 1534201).", "The relaxed crystal is itself among the listed phases, one built by analogy with a form of ZnMoTeO₆.", "No moments survive from a start with parallel spins.", "The band gap is indirect, from a point near k = (0.15, 0.01, 0.5) to a point near k = (0.47, 0, 0.5). The least direct gap lies at a point near k = (0.42, 0, 0.45). Here k is in the reciprocal axes of the conventional cell."]}, "run_times": {"relaxation_and_ground_state": ["The learned potential PET-MAD, first guess at the structure, which DFT may not use (18 atoms): 10 s on 4 vCPUs (Intel Xeon).", "Our DFT code, r²SCAN+rVV10 single point, 2 runs (18 atoms, 36 k-points): 30 s and 2.0 min (spin-polarised) on 4 vCPUs (Intel Xeon).", "Our DFT code, r²SCAN+rVV10 relaxation, 2 runs (18 atoms): 56 s (150 k-points, 2 steps) and 2.4 min (36 k-points, 19 steps) on 16 vCPUs (Intel Xeon).", "Our DFT code, r²SCAN+rVV10 single point with band energies, 3 runs (18 atoms, 36 k-points): from 9 s (bands at 41 k-points) to 28 s (bands at 37 k-points) on 16 vCPUs, summing to 48 s.", "Our DFT code, r²SCAN+rVV10+SOC single point with band energies, 2 runs (18 atoms, 36 k-points): 82 s (bands at 17 k-points) and 11 min (with a search for the band edges over many further k-points) on 16 vCPUs (Intel Xeon).", "Together these used 4.6 vCPU-hours."]}}